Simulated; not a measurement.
{"formula": "Na2S2O7", "space_group": "P-1", "property": "dielectric response", "method": {"name": "r²SCAN perturbation theory, at 0 K", "program": "dft", "known_error": "In our tests against measurements, in r²SCAN, electronic permittivities of main-group and closed-shell compounds were typically 4% too high (65 crystals), and static ones under 20 were 4% off (85, mostly measured at room temperature)."}, "notes": ["The indices and the reflectance, at normal incidence, hold well below the gap and above the vibrations, and the polarisability is by Clausius and Mossotti's relation. A single permittivity is a mean over directions, and the single index and the reflectance follow from the mean electronic permittivity. The principal indices are listed lowest first, and the birefringence is their spread.", "Tensors have x along a and y in the plane of a and b, and a Born tensor is that of the atom at its site's listed position, with a row for each direction of the field. An element's sites are numbered in the structure's order.", "The listed frequencies are harmonic, at Γ and transverse, with each degenerate set given once. Stability away from Γ wasn't calculated.", "The remaining notes are on the crystal's structure and ground state.", "The gap in r²SCAN is typically 20 to 30% too narrow, by our tests."], "structure": {"cell": {"a": 6.751, "b": 6.818, "c": 6.861, "alpha": 83.57, "beta": 62.97, "gamma": 83.66}, "sites": [["Na", "2i", 0.1184, 0.1655, 0.255], ["Na", "2i", 0.2712, 0.3616, 0.6749], ["S", "2i", 0.2336, 0.6596, 0.2501], ["S", "2i", 0.3581, 0.8587, 0.8134], ["O", "2i", 0.0845, 0.8291, 0.35], ["O", "2i", 0.1161, 0.5101, 0.2172], ["O", "2i", 0.2061, 0.74, 0.7912], ["O", "2i", 0.2645, 0.0526, 0.8917], ["O", "2i", 0.3777, 0.5842, 0.3492], ["O", "2i", 0.4159, 0.739, 0.0096], ["O", "2i", 0.4183, 0.1437, 0.3639]], "relaxed_in": "r²SCAN", "starting_structure": "a measured one from the Crystallography Open Database"}, "values": {"static_permittivity": 5.77, "electronic_permittivity": 2.26, "ionic_permittivity": 3.51, "refractive_index": 1.5, "principal_refractive_indices": [1.484, 1.487, 1.537], "birefringence": 0.053, "reflectance_below_the_gap": 0.04, "electronic_polarisability_Å3_per_formula_unit": 9.84, "static_permittivity_tensor": [[4.94, 0.2, 0.41], [0.2, 5.16, 0.16], [0.41, 0.16, 7.2]], "electronic_permittivity_tensor": [[2.21, -0.01, 0.01], [-0.01, 2.24, -0.06], [0.01, -0.06, 2.34]], "born_charges_e": [{"site": "Na1", "mean": 1.16, "tensor": [[1.2, 0.02, -0.04], [0.06, 1.2, 0.14], [-0.07, 0.07, 1.08]]}, {"site": "Na2", "mean": 1.2, "tensor": [[1.24, -0.03, 0.04], [-0.03, 1.19, -0.09], [0.05, 0.03, 1.16]]}, {"site": "S1", "mean": 3.28, "tensor": [[2.99, -0.18, 0.25], [0.17, 3.27, -0.34], [-0.44, -0.16, 3.59]]}, {"site": "S2", "mean": 3.25, "tensor": [[2.97, 0.1, -0.17], [-0.23, 3.22, -0.14], [0.49, -0.37, 3.54]]}, {"site": "O1", "mean": -1.24, "tensor": [[-0.98, 0.29, 0.14], [0.25, -1.51, -0.26], [0.31, -0.42, -1.23]]}, {"site": "O2", "mean": -1.22, "tensor": [[-1.28, -0.39, -0.05], [-0.54, -1.48, -0.03], [0.12, 0.06, -0.91]]}, {"site": "O3", "mean": -1.18, "tensor": [[-1.53, -0.45, -0.09], [-0.29, -1.09, -0.06], [-0.3, -0.13, -0.91]]}, {"site": "O4", "mean": -1.2, "tensor": [[-0.86, 0.12, 0.08], [0.18, -1.78, -0.3], [-0.05, -0.07, -0.96]]}, {"site": "O5", "mean": -1.26, "tensor": [[-1.58, 0.31, -0.43], [0.3, -1.02, 0.24], [-0.44, 0.2, -1.19]]}, {"site": "O6", "mean": -1.56, "tensor": [[-0.95, 0.15, -0.17], [0.1, -1.12, 0.8], [-0.15, 0.82, -2.6]]}, {"site": "O7", "mean": -1.22, "tensor": [[-1.21, 0.06, 0.43], [0.04, -0.87, 0.02], [0.48, -0.02, -1.57]]}], "infrared_active_frequencies_cm-1": [64, 94, 108, 125, 143, 162, 163, 174, 193, 197, 203, 248, 327, 338, 344, 449, 510, 545, 551, 564, 579, 644, 712, 763, 1047, 1097, 1242, 1275, 1280, 1294], "permittivity_that_each_adds": [0.1, 0.48, 0.45, 0.25, 0.21, 0.04, 0.08, 0.37, 0.38, 0.14, 0.06, 0.15, 0.0, 0.0, 0.02, 0.0, 0.02, 0.36, 0.01, 0.0, 0.03, 0.0, 0.05, 0.11, 0.02, 0.0, 0.06, 0.03, 0.07, 0.02], "other_optical_frequencies_cm-1": [60, 82, 89, 98, 104, 110, 118, 122, 155, 162, 181, 200, 204, 209, 253, 322, 339, 353, 450, 509, 547, 554, 567, 596, 647, 723, 766, 1046, 1103, 1244, 1265, 1292, 1299], "highest_polar_longitudinal_frequency_cm-1": 1348}, "ground_state": {"method": "r²SCAN", "program": "dft", "energy_above_hull_meV_per_atom": 0, "magnetic_order": "none"}, "notes_on_the_results": {"notes": ["Of the 3.51 that the ions add to the mean permittivity, 0.48 comes from the vibration at 94 cm⁻¹ (kinetic energy 45% O, 40% Na and 16% S), 0.45 from that at 108 cm⁻¹ (65% O and 28% Na) and 0.38 from that at 193 cm⁻¹ (66% Na and 28% O). The lowest vibration that adds 0.1 or more is at 64 cm⁻¹ (58% O and 33% Na), and adds 0.10. The polar vibrations' mean frequency, weighted by what each adds and taken over inverse squares, is 139 cm⁻¹.", "The lowest optical vibration's kinetic energy is 65% O, 24% S and 10% Na, and the highest one's 54% O and 46% S.", "The structure's symmetry forbids piezoelectricity."]}, "run_times": {"this_property": ["r²SCAN DFPT Γ-point phonons, permittivity and Born charges with their ground state (22 atoms, 36 k-points, further k-points of its own for the field's response): 53 s on 16 vCPUs (AMD EPYC)."]}}